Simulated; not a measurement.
{"material": "amorphous Si₄₂N₃₅H₂₃ at 2.465 g/cm³", "family": "covalent amorphous films", "design": {"base": "Si", "second": "N", "second_percent": 35, "third": "H", "third_percent": 23, "fourth": null, "fourth_percent": 0, "packing": 94}, "nominal_atomic_percent": {"H": 23.0, "N": 35.0, "Si": 42.0}, "method": "One cell of this glass, which learned potentials quenched from the melt and DFT then relaxed. One cell's values scatter about the glass's. Springs hindered gas molecules from forming while it was hot, and where there is Si they also hinder any O from bonding to C or H. The density is an input. So fast a quench leaves far more dangling bonds than a real film has, and the composition may really crystallise or unmix. VASP then calculated the cells in r²SCAN+rVV10 at one k-point, without spin. A cell counts as relaxed if no force is over 0.15 eV/Å. A learned potential proposes how the ions follow a strain or a field, and directions in which it slides are pinned. That can leave one cell's modulus a fifth too high. The moduli are Voigt's averages, an upper bound. Neighbours are counted within 0.4 Å of the sum of their covalent radii but not across four-membered rings, and their means are over the atoms other than hydrogen. The mean bond length averages each kind of bond's median, and leaves out bonds to hydrogen. The formation energy is from the elements' crystals and molecules, whose runs had their own cutoff and k-meshes, with no correction. The electrons' responses are plain r²SCAN's. The spectrum is of independent electrons on a finer mesh, with the empty bands raised by HSE06's shift. The index is at 633 nm, from ε∞ in a finite field, with that spectrum's dispersion. A defect's absorption can pull a cell's index below √ε∞.", "check_against_measurements": {"summary": "Against measurements on deposited films, at their measured densities, this method's mean error, and its root-mean-square error in a change, were: Young's modulus 15% high and 31% (9 cases, and 4 with no value); index 31% high and 76% (10 cases, and 7 with no value); dielectric constant κ 4% low and 23% (13 cases, and 1 with no value). Over amorphous materials of all sorts, they were 1% high and 2% for 50 bond lengths, and 1% high and 13% for 53 coordination numbers. The index did no better than predicting no change. No formation energy or thermal conductivity was compared.", "properties": {"Young's modulus": {"bar": "missed, with an error in a change of 31%, against a bar of 22% and 143% for predicting no change", "least_change_taken_as_resolved": "37%"}, "dielectric constant κ": {"bar": "missed, with an error in a change of 23%, against a bar of 15% and 40% for predicting no change", "least_change_taken_as_resolved": "27%"}, "mean bond length": {"bar": "missed, with an error in a change of 2.7% among films, against a bar of 2% and 22% for predicting no change", "least_change_taken_as_resolved": "4%"}, "mean coordination number": {"bar": "missed, with an error in a change of 13% (15% among films), against a bar of 10% and 69% for predicting no change", "least_change_taken_as_resolved": "17%"}}, "failed": {"refractive index": "an error in a change of 76%, against a bar of 3.5% and 18% for predicting no change"}}, "atoms_in_the_cell": {"H": 27, "N": 41, "Si": 49}, "density_g_per_cm3": 2.465, "youngs_modulus_gpa": 146.52, "mean_coordination": 3.544, "mean_bond_length_angstrom": 1.856, "formation_energy_ev_per_atom": -0.582, "pressure_gpa": 0.671, "static_dielectric_constant": 8.442, "refractive_index": 2.437, "bulk_modulus_gpa": 96.113, "shear_modulus_gpa": 58.8, "electronic_dielectric_constant": 5.161, "hse06_gap_between_levels_at_gamma_ev": 1.87, "failures": [], "structure_from_the_learned_potential": {"cubic_cell_side_angstrom": 11.003, "positions_angstrom": {"H": [[6.935, 5.046, 5.944], [8.996, 7.971, 3.907], [0.266, 8.762, 4.146], [1.345, 5.098, 8.195], [9.219, 6.801, 5.712], [6.695, 6.164, 0.873], [6.813, 10.924, 3.276], [4.616, 4.381, 1.67], [0.737, 9.807, 10.656], [1.393, 0.784, 1.369], [8.269, 1.035, 0.049], [8.486, 1.116, 4.278], [9.214, 7.145, 1.875], [3.582, 3.837, 8.696], [0.935, 0.759, 8.649], [0.756, 4.653, 10.644], [3.059, 7.946, 5.689], [7.625, 1.011, 6.568], [5.425, 9.812, 4.929], [5.92, 5.402, 7.731], [3.332, 5.56, 6.813], [3.393, 2.85, 0.859], [2.425, 10.888, 9.912], [9.927, 9.447, 0.849], [5.485, 6.781, 5.625], [1.024, 7.856, 1.756], [1.866, 1.395, 3.559]], "N": [[7.514, 9.706, 9.885], [0.635, 7.478, 0.895], [9.638, 5.848, 10.709], [5.942, 10.149, 1.074], [3.652, 5.558, 10.552], [6.929, 6.309, 3.423], [3.874, 6.952, 1.53], [6.276, 2.588, 5.176], [10.905, 2.237, 4.996], [10.761, 3.09, 8.485], [3.602, 2.844, 5.912], [1.701, 0.784, 6.335], [0.681, 7.382, 6.466], [2.746, 8.345, 10.24], [8.462, 4.237, 1.564], [2.633, 5.376, 6.086], [4.695, 4.739, 4.177], [10.977, 4.801, 5.816], [10.931, 2.621, 2.325], [8.105, 3.722, 9.471], [4.578, 0.621, 7.078], [5.561, 5.711, 8.622], [10.984, 5.284, 2.249], [6.547, 9.495, 7.334], [0.105, 7.801, 9.167], [9.796, 5.636, 7.99], [6.859, 5.685, 10.995], [2.438, 9.466, 7.719], [9.857, 10.877, 6.12], [1.941, 3.942, 3.832], [6.765, 1.051, 8.961], [5.496, 7.816, 10.377], [9.529, 0.267, 8.902], [10.915, 2.055, 10.694], [6.01, 3.143, 7.546], [2.079, 6.717, 3.716], [8.742, 3.374, 6.674], [4.79, 10.171, 9.407], [7.999, 7.325, 8.908], [9.015, 4.077, 3.955], [5.424, 3.203, 10.26]], "Si": [[9.669, 6.757, 9.25], [3.483, 5.262, 1.277], [3.958, 10.642, 4.417], [7.27, 9.954, 2.262], [7.875, 8.941, 8.341], [0.001, 1.308, 1.213], [9.906, 3.969, 2.462], [2.75, 2.463, 9.127], [4.427, 1.513, 3.189], [0.513, 10.08, 3.495], [7.587, 4.665, 3.086], [5.932, 9.446, 10.511], [2.237, 2.339, 6.872], [7.536, 7.985, 3.705], [5.709, 10.866, 8.139], [9.684, 10.461, 1.902], [2.85, 9.806, 2.603], [5.744, 3.365, 3.708], [2.022, 6.946, 5.429], [0.742, 8.66, 7.694], [10.718, 1.419, 9.117], [3.932, 7.269, 10.859], [6.559, 6.689, 9.648], [0.786, 3.378, 9.94], [5.316, 6.376, 4.191], [5.083, 2.168, 6.401], [4.661, 4.617, 9.591], [4.203, 2.038, 10.885], [0.979, 2.539, 3.672], [4.537, 0.187, 1.383], [9.854, 3.56, 5.357], [9.316, 3.973, 8.2], [6.832, 9.436, 5.556], [0.245, 0.573, 5.371], [8.286, 0.271, 5.473], [3.032, 10.683, 6.542], [6.63, 2.76, 9.099], [3.272, 4.179, 4.899], [1.233, 4.354, 6.918], [7.094, 3.617, 6.293], [10.316, 6.453, 1.186], [9.85, 10.053, 7.638], [8.267, 4.748, 10.94], [1.635, 5.292, 2.767], [3.133, 9.744, 9.31], [10.336, 6.243, 6.471], [3.533, 7.598, 3.062], [1.025, 8.368, 10.522], [8.06, 0.312, 9.797]]}}, "structure_relaxed_by_dft": {"cubic_cell_side_angstrom": 11.003, "positions_angstrom": {"H": [[6.971, 5.039, 5.912], [9.043, 7.897, 3.83], [0.264, 8.712, 4.017], [1.519, 5.158, 8.1], [9.317, 6.735, 5.543], [6.727, 6.144, 0.957], [6.817, 10.968, 3.31], [4.619, 4.29, 1.641], [0.815, 9.784, 10.711], [1.246, 0.777, 1.127], [8.247, 1.066, 0.125], [8.57, 0.987, 4.243], [9.209, 7.124, 1.852], [3.619, 4.198, 8.289], [0.039, 1.345, 7.549], [0.945, 4.682, 10.876], [2.934, 8.183, 5.499], [7.672, 1.024, 6.53], [5.525, 9.786, 4.972], [5.81, 5.691, 7.676], [3.273, 5.609, 6.932], [3.265, 2.847, 0.822], [2.453, 10.763, 9.953], [9.909, 9.467, 0.801], [5.522, 6.777, 5.639], [1.041, 7.814, 1.793], [1.859, 1.328, 3.529]], "N": [[7.55, 9.748, 9.928], [0.661, 7.453, 0.918], [9.688, 5.799, 10.711], [5.937, 10.179, 1.094], [3.669, 5.519, 10.542], [6.919, 6.289, 3.454], [3.884, 6.889, 1.543], [6.25, 2.592, 5.182], [10.905, 2.188, 5.035], [10.798, 3.424, 8.577], [3.565, 2.886, 6.023], [1.812, 0.72, 6.228], [0.702, 7.388, 6.457], [2.8, 8.284, 10.241], [8.49, 4.23, 1.607], [2.85, 5.588, 6.01], [4.682, 4.709, 4.167], [10.997, 4.71, 5.934], [10.943, 2.604, 2.362], [8.05, 3.755, 9.495], [4.644, 0.607, 7.079], [5.658, 5.705, 8.675], [0.001, 5.273, 2.289], [6.667, 9.502, 7.349], [0.167, 7.777, 9.193], [9.72, 5.734, 7.946], [6.886, 5.666, 0.073], [2.505, 9.432, 7.714], [9.879, 10.79, 6.15], [1.949, 3.918, 3.892], [6.862, 1.066, 8.951], [5.532, 7.822, 10.435], [9.688, 0.222, 9.053], [10.601, 2.242, 10.701], [6.029, 3.144, 7.542], [2.071, 6.695, 3.682], [8.739, 3.365, 6.722], [4.853, 10.16, 9.396], [8.029, 7.351, 9.04], [9.035, 4.072, 3.999], [5.211, 3.131, 10.113]], "Si": [[9.699, 6.771, 9.281], [3.512, 5.196, 1.256], [4.005, 10.652, 4.368], [7.242, 9.974, 2.301], [7.945, 8.946, 8.427], [10.871, 1.383, 1.142], [9.932, 3.955, 2.502], [2.257, 1.899, 9.271], [4.411, 1.518, 3.17], [0.482, 10.088, 3.473], [7.599, 4.641, 3.12], [5.972, 9.456, 10.537], [2.239, 2.262, 6.975], [7.573, 7.939, 3.701], [5.798, 10.878, 8.15], [9.656, 10.479, 1.862], [2.818, 9.816, 2.608], [5.724, 3.359, 3.704], [2.066, 6.987, 5.412], [0.8, 8.633, 7.699], [10.889, 1.485, 9.033], [3.973, 7.208, 10.872], [6.584, 6.67, 9.735], [0.734, 3.447, 10.112], [5.289, 6.343, 4.223], [5.069, 2.195, 6.437], [4.516, 4.607, 9.375], [4.014, 2.012, 10.805], [1.005, 2.498, 3.709], [4.481, 0.179, 1.377], [9.862, 3.523, 5.399], [9.231, 4.077, 8.234], [6.899, 9.38, 5.575], [0.268, 0.526, 5.409], [8.329, 0.218, 5.486], [3.132, 10.64, 6.524], [6.573, 2.761, 9.112], [3.253, 4.247, 5.009], [0.914, 4.085, 7.288], [7.094, 3.61, 6.294], [10.34, 6.426, 1.203], [9.938, 10.07, 7.726], [8.287, 4.733, 10.979], [1.668, 5.243, 2.785], [3.207, 9.678, 9.312], [10.375, 6.226, 6.431], [3.51, 7.578, 3.048], [1.086, 8.34, 10.557], [8.155, 0.346, 9.851]]}}, "run_times": ["melt and quenches on learned NEPs in LAMMPS, and an anneal on PET-MAD-S 1.6, 6 runs (117 to 118 atoms): 6,248 to 6,514 s each on 4 vCPUs (AMD EPYC).", "r²SCAN+rVV10 relaxation in VASP, 6 runs (117 to 118 atoms): 460 to 1,961 s each on 16 vCPUs (AMD EPYC, Intel Xeon).", "r²SCAN response to a field in VASP, 4 runs (117 to 118 atoms): 1,190 to 2,591 s each on 16 vCPUs (AMD EPYC).", "r²SCAN+rVV10 force constants in VASP, 4 runs (117 to 118 atoms): 735 to 1,299 s each on 16 vCPUs (AMD EPYC).", "r²SCAN+rVV10 elastic constants in VASP, 5 runs (117 to 118 atoms): 736 to 1,708 s each on 16 vCPUs (AMD EPYC).", "HSE06 levels in VASP, 4 runs (117 to 118 atoms): 115 to 159 s each on 16 vCPUs (AMD EPYC, Intel Xeon).", "r²SCAN optical spectrum in VASP, 4 runs (117 to 118 atoms): 340 to 727 s each on 16 vCPUs (AMD EPYC, Intel Xeon).", "r²SCAN+rVV10 elastic constants in VASP, with no result: 473 s on 16 vCPUs (AMD EPYC)."]}